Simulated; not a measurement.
{"material": "Ir on InGaAs₂(001)", "family": "semiconductors under one contact", "design": {"semiconductor": "InGaAs2", "face": "(001)", "contact": "Ir"}, "name": "Ir on InGaAs₂(001)", "semiconductor": "InGaAs2", "semiconductor_face": "(001)", "contact": "Ir", "contact_structure": "fcc", "contact_space_group": "Fm-3m", "spin": "none, so any magnetic order is left out", "terminating_element": null, "segregated_element": null, "method": "Periodic cells of alternating semiconductor and contact, each with two interfaces and its own orientation of the contact, which takes the strain. The learned potential PET-MAD chose each cell's endings and arrangement. Our DFT code then relaxed all but the semiconductor's middle in r²SCAN (PAW, 480 eV). A barrier joins r²SCAN's Fermi level to the bulk's HSE06 band edges through the electrostatic potential in that middle, with spin–orbit coupling in the valence edge. It and the interface energy are means of the cell's two interfaces. The interface energy is against the bulk semiconductor and the strained contact, whose strain energy is the learned potential's, at the chemical potentials given, which are in the middle of any range that is left free, and against the pure element for any added atoms. That with no reservoir has each cell at the potentials that favour it least, of those that the two crystals allow with the difference between the two mixed elements held as given. A relaxation has settled once its forces are under 0.12 eV/Å and the next step promises under 0.03 eV, or once they are under 0.35 eV/Å and two steps have gained under 0.03 eV.", "check_against_measurements": {"summary": "The calculated electron barriers were compared with 84 published values, for cleanly laid metals and a few silicides on 16 semiconductors, and their difference between two semiconductors under one contact was 0.42 eV off (root mean square), or 0.38 eV without two partly finished cases. Diamond, SiC, GaN and ZnO were then set aside, as their barriers had been 0.6 to 1.2 eV off in separate checks of changing the contact, and on the other eleven it was 0.30 eV off, against 0.58 eV for predicting none, with barriers that were 0.16 eV too low on average, and nearly 0.4 eV on ZnS, ZnTe and CdTe. The difference between two contacts on one III–V crystal was worse than predicting none, and so was that between two nitrides or other such compounds on Si or Ge. On Ge, counting a later comparison, six of the seven contacts that were calculated under 0.35 eV measure 0.49 to 0.60. The ordered alloys, InAs, GaSb, AlSb, AlP, BP, BAs, BeTe, CdSe, the polar faces of CdS, compound contacts on any of these but Si and Ge, hole barriers, interface energies and the effect of changing the face are unchecked.", "properties": {"electron barrier": {"bar": "missed, with an error in a change of 0.42 eV, against a bar of 0.40 and 1.50 for predicting no change, once two partly finished cases are counted", "least_change_taken_as_resolved": "0.45 eV"}}, "failed": {"a barrier's change between two contacts on one III–V crystal": "an error in a change of 0.22 eV, against a bar of 0.40 and 0.17 for predicting no change", "a barrier's change between two nitrides or other such compounds on Si or Ge": "an error in a change of 0.36 eV, against a bar of 0.40 and 0.26 for predicting no change"}}, "notes": ["with one cell, the barrier is that of the arrangement found, and another search could give a different one", "arsenic's chemical potential is against its layers as r²SCAN relaxed them, which lie much further apart than in grey arsenic", "every interface is clean and at 0 K; the search lets the outer 3 to 4 Å of each crystal mix, which for a reactive metal can take up most or all of the contact, as that may be only 11 Å thick", "the search is short and can miss the lowest arrangement, and the barriers have no image lowering or band bending", "the k-mesh is shifted to leave out the zone's centre, so states at a band's very edge aren't sampled; a negative barrier means that the Fermi level lies in the band, and its size is rough", "VASP supplied the band edges' small steps from the k-mesh to the true extrema, and the spin–orbit shift", "the two mixed elements' chemical potentials differ as the energies of formation of InAs and GaAs do, or as nearly as the contact allows", "InGaAs₂ is an ordered crystal, which stands for the alloy with equal parts"], "caution": "Some of these results are doubtful; see the notes after them.", "electron_barrier_eV": -0.23, "hole_barrier_eV": 0.75, "hse06_band_gap_eV": 0.52, "interface_energy_J_per_m2": 1.1, "interface_energy_with_no_reservoir_J_per_m2": 1.1, "values_are": "means over the cells", "cells_without_a_result": 0, "barrier_standard_error_eV": 0.54, "barrier_standard_error_is": "from the difference between a cell's two interfaces", "chemical_potentials_against_the_elements_eV": {"In": -0.36, "Ga": -0.49, "As": -0.36, "Ir": 0.0}, "cells": [{"contact_face": "(100)", "contact_strains_percent": [1.9, 1.9], "area_angstrom2": 69.0, "formula": "As33Ga16In17Ir64", "electron_barrier_eV": -0.23, "hole_barrier_eV": 0.75, "interface_energy_J_per_m2": 1.1, "rough_electron_barriers_at_the_semiconductors_upper_and_lower_faces_from_the_field_in_its_middle_eV": [-0.77, 0.32], "k_mesh": [4, 4, 1], "largest_force_eV_per_angstrom": 0.075, "relaxation_settled": true, "thickest_mixed_layer_angstrom": 0.2, "contact_atoms": 64, "contact_atoms_over_3.6_angstrom_from_the_semiconductors": 36, "structure_from_the_learned_potential": {"lattice_angstrom": [[8.308, 0.0, 0.0], [0.0, 8.308, 0.0], [-1.058, 4.833, 37.521]], "species": ["Ir", "Ir", "Ir", "Ir", "Ir", "Ir", "Ir", "Ir", "Ir", "Ir", "Ir", "Ir", "Ir", "Ir", "Ir", "Ir", "Ir", "Ir", "As", "As", "Ir", "In", "In", "In", "In", "As", "As", "As", "In", "Ga", "Ga", "Ga", "Ga", "As", "As", "As", "As", "As", "In", "In", "In", "In", "As", "As", "As", "As", "Ga", "Ga", "Ga", "Ga", "As", "As", "As", "As", "In", "In", "In", "In", "As", "As", "As", "As", "Ga", "Ga", "Ga", "Ga", "As", "As", "As", "As", "In", "In", "In", "In", "As", "As", "As", "As", "As", "Ga", "Ga", "Ga", "As", "Ga", "As", "Ir", "Ir", "Ir", "Ir", "Ir", "Ir", "Ir", "Ir", "Ir", "Ir", "Ir", "Ir", "Ir", "Ir", "Ir", "Ir", "Ir", "Ir", "Ir", "Ir", "Ir", "Ir", "Ir", "Ir", "Ir", "Ir", "Ir", "Ir", "Ir", "Ir", "Ir", "Ir", "Ir", "Ir", "Ir", "Ir", "Ir", "Ir", "Ir", "Ir", "Ir", "Ir", "Ir", "Ir", "Ir"], "cartesian_positions_angstrom": [[7.309, 2.089, -14.96], [1.771, 4.835, -14.943], [4.534, -0.664, -14.874], [1.736, 2.056, -14.973], [1.772, -0.654, -14.923], [7.278, -0.669, -14.882], [4.575, 4.836, -14.879], [7.298, 4.808, -14.902], [4.565, 2.051, -14.889], [8.664, 0.743, -13.106], [5.977, 0.736, -12.997], [8.692, 6.236, -13.129], [3.141, 3.409, -13.099], [3.165, 6.278, -13.023], [3.118, 0.737, -12.952], [8.726, 3.428, -13.103], [5.965, 3.429, -12.957], [5.927, 6.248, -12.955], [4.641, -0.54, -11.43], [4.362, 4.704, -11.405], [1.806, 4.847, -11.252], [1.376, -0.603, -11.03], [6.306, 1.939, -10.572], [7.411, 4.857, -11.044], [2.206, 2.242, -10.611], [4.229, 2.054, -8.807], [8.388, 1.953, -8.877], [1.914, 5.907, -9.111], [7.175, 6.208, -8.578], [-0.092, 0.072, -7.302], [8.464, 3.895, -7.346], [4.102, 0.064, -7.3], [4.255, 4.065, -7.329], [4.309, 6.248, -8.564], [6.165, 8.348, -5.892], [6.344, 4.151, -5.972], [2.0, -0.001, -5.956], [2.169, 4.113, -5.938], [6.231, 6.231, -4.323], [6.231, 2.077, -4.323], [2.077, 6.231, -4.323], [2.077, 2.077, -4.323], [0.0, 6.231, -2.726], [8.308, 2.077, -2.726], [4.154, 6.231, -2.726], [4.154, 2.077, -2.726], [0.0, 0.0, -1.363], [8.308, 4.154, -1.363], [4.154, 0.0, -1.363], [4.154, 4.154, -1.363], [6.231, 8.308, 0.0], [6.231, 4.154, 0.0], [2.077, 0.0, 0.0], [2.077, 4.154, 0.0], [6.231, 6.231, 1.597], [6.231, 2.077, 1.597], [2.077, 6.231, 1.597], [2.077, 2.077, 1.597], [0.0, 6.231, 3.195], [8.308, 2.077, 3.195], [4.154, 6.231, 3.195], [4.154, 2.077, 3.195], [0.0, 0.0, 4.557], [8.308, 4.154, 4.557], [4.154, 0.0, 4.557], [4.154, 4.154, 4.557], [6.232, 8.314, 5.893], [6.234, 4.157, 6.116], [2.076, -0.038, 5.782], [2.075, 4.157, 6.028], [2.067, 1.951, 7.418], [2.05, 6.328, 7.499], [6.229, 6.338, 7.616], [6.234, 1.978, 7.633], [4.039, 1.23, 9.016], [4.075, 7.046, 9.039], [0.111, 1.251, 9.032], [0.054, 7.055, 9.072], [3.295, 4.159, 11.392], [3.482, 1.37, 11.408], [0.677, 1.524, 11.421], [3.657, 6.88, 11.448], [6.478, 4.349, 11.454], [0.535, 6.772, 11.464], [6.26, 1.132, 11.502], [4.906, 2.8, 12.871], [2.063, 8.265, 12.903], [2.079, 5.521, 13.075], [7.618, 2.782, 13.077], [2.083, 2.787, 13.066], [4.903, 5.503, 13.085], [4.879, 8.282, 13.148], [7.634, 8.276, 13.157], [7.642, 5.529, 13.224], [3.458, 1.364, 14.957], [0.73, 1.343, 14.98], [3.435, 6.9, 14.992], [3.499, 4.139, 14.98], [0.72, 4.14, 15.0], [6.253, 1.412, 15.007], [6.254, 6.894, 15.018], [0.765, 6.935, 15.04], [6.238, 4.119, 15.056], [7.619, 8.304, 16.909], [7.65, 5.525, 16.897], [7.661, 2.747, 16.897], [4.855, 8.304, 16.849], [4.852, 5.536, 16.883], [4.839, 2.739, 16.877], [2.114, 8.318, 16.912], [2.101, 5.497, 16.918], [2.103, 2.752, 16.859], [6.244, 6.924, 18.789], [6.24, 4.127, 18.775], [6.236, 1.381, 18.809], [3.48, 6.917, 18.789], [3.484, 4.127, 18.804], [3.479, 1.382, 18.811], [0.724, 6.915, 18.786], [0.725, 4.132, 18.819], [0.726, 1.378, 18.809], [4.864, 5.521, 20.654], [4.866, 2.769, 20.748], [4.846, 8.296, 20.713], [2.116, 5.528, 20.719], [2.101, 2.757, 20.747], [2.118, 8.293, 20.738], [7.604, 5.51, 20.672], [7.627, 2.763, 20.73], [7.64, 8.308, 20.665]]}, "structure_relaxed_in_r2scan": {"lattice_angstrom": [[8.308, 0.0, 0.0], [0.0, 8.308, 0.0], [-1.067, 4.82, 37.551]], "species": ["Ir", "Ir", "Ir", "Ir", "Ir", "Ir", "Ir", "Ir", "Ir", "Ir", "Ir", "Ir", "Ir", "Ir", "Ir", "Ir", "Ir", "Ir", "As", "As", "Ir", "In", "In", "In", "In", "As", "As", "As", "In", "Ga", "Ga", "Ga", "Ga", "As", "As", "As", "As", "As", "In", "In", "In", "In", "As", "As", "As", "As", "Ga", "Ga", "Ga", "Ga", "As", "As", "As", "As", "In", "In", "In", "In", "As", "As", "As", "As", "Ga", "Ga", "Ga", "Ga", "As", "As", "As", "As", "In", "In", "In", "In", "As", "As", "As", "As", "As", "Ga", "Ga", "Ga", "As", "Ga", "As", "Ir", "Ir", "Ir", "Ir", "Ir", "Ir", "Ir", "Ir", "Ir", "Ir", "Ir", "Ir", "Ir", "Ir", "Ir", "Ir", "Ir", "Ir", "Ir", "Ir", "Ir", "Ir", "Ir", "Ir", "Ir", "Ir", "Ir", "Ir", "Ir", "Ir", "Ir", "Ir", "Ir", "Ir", "Ir", "Ir", "Ir", "Ir", "Ir", "Ir", "Ir", "Ir", "Ir", "Ir", "Ir"], "cartesian_positions_angstrom": [[7.305, 2.098, -14.977], [1.769, 4.861, -14.98], [4.539, -0.649, -14.922], [1.75, 2.079, -14.987], [1.773, -0.656, -14.955], [7.302, -0.667, -14.924], [4.563, 4.847, -14.935], [7.308, 4.843, -14.946], [4.559, 2.082, -14.933], [8.665, 0.76, -13.119], [5.975, 0.751, -13.054], [8.697, 6.253, -13.156], [3.136, 3.42, -13.129], [3.189, 6.28, -13.067], [3.125, 0.746, -13.023], [8.721, 3.446, -13.123], [5.962, 3.456, -12.994], [5.93, 6.262, -13.038], [4.636, -0.526, -11.482], [4.365, 4.701, -11.429], [1.808, 4.858, -11.255], [1.4, -0.601, -11.073], [6.376, 1.954, -10.64], [7.41, 4.909, -11.092], [2.224, 2.246, -10.643], [4.268, 2.044, -8.817], [8.416, 2.022, -8.884], [1.932, 5.944, -9.13], [7.301, 6.227, -8.598], [-0.091, 0.107, -7.338], [8.43, 3.994, -7.37], [4.12, 0.047, -7.294], [4.258, 4.058, -7.305], [4.338, 6.223, -8.543], [6.186, 8.354, -5.88], [6.335, 4.124, -5.919], [2.005, 0.006, -5.955], [2.147, 4.117, -5.926], [6.231, 6.231, -4.323], [6.231, 2.077, -4.323], [2.077, 6.231, -4.323], [2.077, 2.077, -4.323], [0.0, 6.231, -2.726], [8.308, 2.077, -2.726], [4.154, 6.231, -2.726], [4.154, 2.077, -2.726], [0.0, 0.0, -1.363], [8.308, 4.154, -1.363], [4.154, 0.0, -1.363], [4.154, 4.154, -1.363], [6.231, 8.308, 0.0], [6.231, 4.154, 0.0], [2.077, 0.0, 0.0], [2.077, 4.154, 0.0], [6.231, 6.231, 1.597], [6.231, 2.077, 1.597], [2.077, 6.231, 1.597], [2.077, 2.077, 1.597], [0.0, 6.231, 3.195], [8.308, 2.077, 3.195], [4.154, 6.231, 3.195], [4.154, 2.077, 3.195], [0.0, 0.0, 4.557], [8.308, 4.154, 4.557], [4.154, 0.0, 4.557], [4.154, 4.154, 4.557], [6.232, 8.314, 5.883], [6.234, 4.152, 6.096], [2.077, -0.034, 5.784], [2.076, 4.158, 6.022], [2.078, 1.95, 7.434], [2.07, 6.334, 7.506], [6.24, 6.337, 7.614], [6.246, 1.974, 7.63], [4.065, 1.233, 9.008], [4.095, 7.06, 9.035], [0.104, 1.237, 9.029], [0.06, 7.061, 9.064], [3.273, 4.168, 11.41], [3.467, 1.369, 11.418], [0.675, 1.524, 11.446], [3.66, 6.9, 11.468], [6.453, 4.351, 11.475], [0.533, 6.789, 11.489], [6.255, 1.154, 11.517], [4.878, 2.802, 12.879], [2.066, 8.28, 12.885], [2.082, 5.52, 13.084], [7.602, 2.78, 13.082], [2.077, 2.789, 13.082], [4.882, 5.51, 13.104], [4.871, 8.296, 13.161], [7.628, 8.286, 13.169], [7.636, 5.536, 13.219], [3.458, 1.378, 14.986], [0.727, 1.365, 14.989], [3.45, 6.913, 15.002], [3.489, 4.137, 14.988], [0.718, 4.139, 15.013], [6.236, 1.41, 15.016], [6.241, 6.898, 15.031], [0.741, 6.931, 15.032], [6.236, 4.131, 15.054], [7.618, 8.315, 16.893], [7.646, 5.526, 16.887], [7.648, 2.756, 16.887], [4.852, 8.308, 16.864], [4.846, 5.532, 16.891], [4.846, 2.754, 16.891], [2.109, 8.313, 16.904], [2.098, 5.516, 16.912], [2.103, 2.755, 16.875], [6.243, 6.922, 18.792], [6.242, 4.142, 18.768], [6.244, 1.37, 18.796], [3.472, 6.914, 18.786], [3.473, 4.138, 18.806], [3.472, 1.384, 18.804], [0.709, 6.92, 18.776], [0.712, 4.142, 18.81], [0.711, 1.379, 18.801], [4.858, 5.521, 20.679], [4.86, 2.761, 20.732], [4.845, 8.303, 20.717], [2.098, 5.529, 20.721], [2.099, 2.76, 20.729], [2.11, 8.297, 20.729], [7.61, 5.516, 20.699], [7.625, 2.766, 20.72], [7.636, 8.304, 20.68]]}}], "notes_on_the_results": {"notes": ["at electron barriers under 0.17 eV the Fermi level is inside r²SCAN's own conduction band, whose electrons may hold the barrier up", "along (001) this ordered alloy is a stack of pure planes, and the search tried only three of each face's four endings, so which parent compound's layer meets the contact, and a surplus of up to a plane, may come from that limit or from only a slight preference", "the calculated gap is 0.2 to 0.4 eV narrower than the measured one"]}, "run_times": ["structure search with the learned potential PET-MAD, 2 runs (130 to 134 atoms): 878 to 905 s each on 16 vCPUs (AMD EPYC).", "r²SCAN relaxation in our DFT code (130 atoms): 209 s on 16 vCPUs (AMD EPYC).", "r²SCAN single point in our DFT code (130 atoms): 2,089 s on 16 vCPUs (Intel Xeon)."]}